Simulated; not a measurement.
{"formula": "Pb5(PO4)3F", "space_group": "P6_3/m", "property": "refractive index and optical absorption", "method": {"name": "r²SCAN with spin–orbit coupling, by independent particles, with the shift that would give HSE06's gap without the coupling, and without excitons, local fields or phonons", "program": "dft", "known_error": "In our tests it missed 15 measured gaps of compounds of Tl, Pb or Bi by 0.4 eV on average, mostly too low, and eight refractive indices were 4% too high."}, "notes": ["Each transition is smeared by 0.1 eV, which limits how well an onset is placed.", "In our tests on five halides of Tl or Pb, HSE06's gap with the coupling was 0.4 to 1.0 eV narrower than the measured one.", "The remaining notes are on the crystal's structure and ground state.", "The gap in r²SCAN is typically 20 to 30% too narrow, by our tests.", "With spin–orbit coupling a gap in r²SCAN is usually too narrow, so it needn't be nearer the real one than the gap without."], "caution": "The crystal's structure or ground state is in some doubt; see the notes after the results.", "structure": {"cell": {"a": 9.896, "c": 7.41}, "sites": [["Pb", "4f", "1/3", "2/3", 0.0033], ["Pb", "6h", 0.2491, 0.0008, 0.25], ["P", "6h", 0.403, 0.3706, 0.25], ["O", "6h", 0.1444, 0.6603, 0.25], ["O", "6h", 0.5362, 0.121, 0.25], ["O", "12i", 0.0858, 0.3486, 0.5822], ["F", "2a", 0, 0, 0.25]], "relaxed_in": "r²SCAN", "starting_structure": "a calculated one from the Materials Project"}, "values": {"refractive_index_at_long_wavelengths": 1.98, "electronic_permittivity": 3.93, "refractive_index_at_589_nm": 2.03, "birefringence_at_long_wavelengths": 0.005, "birefringence_at_589_nm": 0.005, "abbe_number": 28, "onset_of_direct_absorption_at_1_per_μm_eV": 4.72, "onset_above_band_gap_eV": 0.17, "onset_of_direct_absorption_at_10_per_μm_eV": 5.01, "direct_absorption_at_589_nm_per_μm": 0, "efficiency_of_an_ideal_solar_cell_0.5_μm_thick_by_direct_absorption_percent": 0.0}, "ground_state": {"method": "r²SCAN", "program": "dft", "energy_above_hull_meV_per_atom": 0, "magnetic_order": "none"}, "notes_on_the_results": {"notes": ["Every transition is moved up by 0.83 eV, which without the coupling would make the least direct gap 5.23 eV, as in HSE06. The coupling narrows r²SCAN's least direct gap by 0.52 eV, to 3.88 eV, which the shift makes 4.71 eV. It narrows r²SCAN's band gap by 0.49 eV, and the same change turns the 5.05 eV in HSE06 into 4.55 eV.", "The polarisations' onsets lie close together: their spread, from where one reaches 1 per μm to where all do, is 0.01 eV.", "Up to 12 eV, the mean ε₂, smoothed by 0.1 eV, has peaks of 4.1 at 5.8 eV and 5.2 at 7.8 eV.", "Without the coupling, by the same functional and shift, absorption would reach 1 per μm at 5.23 eV, which is 0.18 eV above its band gap of 5.05 eV; the index at 589 nm would be 1.99; the Abbe number would be 33.6; a film's efficiency would be 0.0%.", "The remaining notes are on the crystal's structure and ground state.", "The ground state's band edges weren't searched for again with spin–orbit coupling, so its gap with that may be too wide."]}, "run_times": {"this_property": ["r²SCAN single point (42 atoms, 3×3×3 k-mesh): 18 s on 4 vCPUs (AMD EPYC).", "r²SCAN single point (42 atoms, 80 k-points): 12 s on 16 vCPUs (AMD EPYC).", "HSE06 single point with band energies (42 atoms, 12 k-points, bands at 6 k-points): 48 s on 16 vCPUs (AMD EPYC).", "r²SCAN+SOC single point with band energies (42 atoms, 3×3×3 k-mesh, with a search for the band edges over many further k-points): 31 s on 16 vCPUs (AMD EPYC).", "r²SCAN+SOC single point with independent-particle optics (42 atoms, 36 k-points, 972-point k-mesh for the optics, 590 bands): 19 min on 16 vCPUs (AMD EPYC).", "r²SCAN single point with independent-particle optics (42 atoms, 36 k-points, 972-point k-mesh for the optics, 295 bands): 2.4 min on 16 vCPUs (AMD EPYC).", "r²SCAN single point with independent-particle optics (42 atoms, 36 k-points, 295 bands, k·p interpolation between the k-points): 2.7 min on 4 vCPUs (AMD EPYC).", "Together these used 6.3 vCPU-hours."]}}